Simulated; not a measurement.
{"material": "amorphous SiO₂/largely crystalline HfO₂ with an oxide layer of 50% Mo and 50% Tm", "family": "dipole layers between amorphous silica and largely crystalline hafnia", "design": {"dopant": "Mo", "codopant": "Tm", "share": 50}, "added_cations_1e14_per_cm2": {"Mo": 3.63, "Tm": 3.63}, "method": "Learned potentials made this structure. NEP89 quenched the two films, and PET-MAD relaxed them, and then, with every mass set to 25 u, melted the middle of the stack at 5000 K, held it at 3200 K for 4.5 ps, cooled it to 1400 K in 9 ps and then to 100 K, and relaxed it. r²SCAN in our DFT code at 500 eV (PAW, Γ point, dipole correction) then relaxed it for up to 12 steps, towards 0.12 eV/Å. Atoms tagged 0 stayed where the potentials put them, and those tagged 2 moved as one body. The undoped stacks' and crystalline oxides' values were calculated beforehand in our DFT code, with the same PAW files. A threshold shift is the vacuum step of a blank, which is the same stack with a layer of HfO₂, less this stack's. The learned potential is poor for open 4f shells, so it melted Lu in place of Tm, and only the DFT relaxation tells the two apart. There Tm is trivalent, with its 4f electrons held in the core, so their levels are left out of the gap.", "check_against_measurements": "This method missed its check: for six elements, differences between mean shifts were 0.32 V off, where 0.25 was allowed and predicting no change gives 0.44. That supports a large change's direction, and not its size. The other quantities are unchecked. No measured shift was compared for Mo. No measured shift was compared for Tm.", "limits": "There is no silicon channel, gate metal or fixed charge, and the layer was put at the interface by hand. The potentials have no explicit long-range electrostatics. PET-MAD's energies favour large dipoles more than r²SCAN's do, so it probably exaggerates differences between layers. The slab's free faces can set its gap. The melt's height is fixed by an assumed volume for each oxide, which the added thickness mostly repeats.", "note": "This is one small glass. Its step scatters from glass to glass by 0.6 to 1.2 V, depending on the layer, so only the mean of many is a prediction. A state's shares are as our DFT code divides it among the atoms, and another division would give other shares.", "caution": "Some of these results are doubtful; see the notes after them.", "zero_of_the_shifts": "The blank only adds HfO₂ to HfO₂, which should shift nothing, yet its vacuum step lies 0.26 ± 0.05 V from that of the stack with no layer, for an unknown cause. So the zero of these shifts is unsure by about that much, and those from the blank were mostly more negative than the measured ones. This layer's mean shift is negative from the blank and positive from the stack with no layer, so the calculation doesn't show which way it moves a threshold.", "threshold_shift_of_all_cells_V": {"mean": -0.023, "standard_error": 0.073, "cells": 126, "mean_from_the_stack_with_no_layer": 0.239}, "r2SCAN": {"vacuum_step_hafnia_less_silica_eV": -1.899, "slab_gap_eV": 2.206, "highest_filled_state_shares": {"Si": 0.03, "O": 0.96, "Hf": 0.0, "Tm": 0.01, "Mo": 0.0}, "lowest_empty_state_shares": {"Si": 0.0, "O": 0.38, "Hf": 0.06, "Tm": 0.0, "Mo": 0.56}, "threshold_shift_V": 0.371, "largest_force_left_eV_per_angstrom": 0.049, "dopants": {"Mo": {"effective_coordination_number": 4.32, "oxygen_bond_angstrom": 1.801, "share_of_its_oxygens_on_Si": 0.11, "share_of_its_oxygens_on_Hf": 0.56}, "Tm": {"effective_coordination_number": 4.56, "oxygen_bond_angstrom": 2.181, "share_of_its_oxygens_on_Si": 0.42, "share_of_its_oxygens_on_Hf": 0.37}}, "Si_O_Si_bridges": 43, "oxygens_on_one_Si": 10, "O_O_bonds": 0}, "structure_from_the_learned_potentials": {"cell_angstrom": [10.5, 10.5, 30.0], "elements": "Si O O O O O O O O O Si O Si O O Si Si Si O O O O Si O O O O O Si O O Si O O O Si Si O O O O O O O O Si O Si O O Si Si Si O Si Si Si Si O O Si O O Si O O O Si O O Si O O O Hf Hf Hf O O Hf Hf O O O O Hf O O O Hf O O Hf O O O Hf O O Hf Hf Hf O Hf O O O O Hf O Hf O O O Hf Hf O O O O Hf O Hf O Hf O O O O Hf O O O O O O O Hf O O O O Hf Hf O O Tm O O O Tm Mo Mo Tm O O O O O Mo O O O O O Mo O Tm O O", "tags": "10111111100010110000100100100100111111000100100010111111100011001100011121121111111122221112121212122121122122222111212221212212122211211121122211111111111111111111111111", "positions_angstrom": [[4.112, 4.199, 11.61], [1.604, 3.578, 8.612], [8.878, 1.625, 9.694], [0.202, 3.076, 10.728], [3.814, 5.421, 12.663], [8.483, 9.554, 9.741], [4.153, 0.144, 12.733], [5.261, 4.741, 10.569], [5.322, 9.474, 10.709], [5.848, 6.997, 8.975], [1.526, 3.075, 7.079], [8.261, 9.441, 5.348], [9.229, 2.476, 11.024], [1.726, 1.472, 7.014], [9.822, 7.74, 11.625], [0.438, 6.515, 11.733], [8.939, 3.014, 5.994], [4.393, 4.19, 7.021], [9.164, 0.213, 7.471], [5.529, 4.785, 5.962], [3.766, 1.052, 10.329], [5.599, 0.946, 6.176], [9.341, 0.075, 5.853], [0.714, 9.532, 14.336], [7.541, 5.536, 7.532], [2.897, 3.779, 6.415], [2.084, 1.581, 12.448], [0.413, 10.182, 5.591], [8.28, 0.438, 8.791], [1.839, 7.209, 12.241], [4.138, 5.215, 8.254], [7.196, 8.347, 5.98], [0.734, 5.579, 10.435], [6.432, 9.606, 13.231], [10.136, 6.966, 15.065], [6.693, 0.098, 14.528], [1.3, 9.272, 9.43], [4.5, 2.768, 12.256], [1.435, 9.415, 7.831], [3.192, 10.084, 5.943], [8.231, 4.339, 5.291], [9.428, 1.602, 12.411], [5.116, 2.912, 7.717], [6.744, 0.899, 8.506], [8.396, 6.908, 9.702], [7.1, 5.345, 5.972], [7.702, 2.66, 7.018], [7.386, 6.855, 8.476], [2.84, 9.112, 9.944], [7.171, 6.848, 5.292], [1.289, 4.063, 10.125], [4.771, 5.922, 9.544], [3.575, 1.432, 11.928], [8.129, 3.554, 11.454], [4.136, 10.072, 9.745], [9.322, 8.187, 10.096], [5.107, 9.41, 12.33], [1.708, 10.411, 6.575], [7.702, 8.119, 7.509], [9.097, 1.572, 5.202], [3.42, 6.872, 12.013], [0.114, 5.44, 17.561], [4.488, 10.1, 8.172], [6.295, 1.896, 7.315], [0.255, 8.019, 9.354], [0.629, 10.287, 10.467], [5.653, 8.899, 5.998], [4.717, 10.113, 6.563], [10.487, 3.394, 6.505], [2.726, 3.93, 10.833], [0.04, 5.405, 14.515], [3.674, 6.728, 10.413], [4.671, 5.967, 24.798], [1.11, 5.86, 20.99], [8.977, 4.324, 17.081], [6.11, 9.47, 23.271], [7.653, 0.53, 20.613], [7.556, 9.807, 15.607], [2.649, 0.121, 16.369], [4.935, 9.403, 19.532], [2.383, 7.718, 20.682], [6.092, 0.698, 19.326], [6.659, 2.514, 20.992], [6.332, 6.004, 21.108], [2.229, 5.969, 24.746], [0.859, 2.469, 23.266], [9.922, 9.469, 24.797], [4.995, 0.72, 22.98], [6.971, 6.795, 16.208], [5.116, 2.421, 19.306], [8.827, 6.117, 21.064], [10.244, 7.719, 22.983], [4.921, 6.068, 19.536], [4.996, 7.718, 22.984], [3.72, 7.715, 19.129], [10.245, 4.22, 22.982], [10.169, 9.408, 19.403], [2.229, 2.47, 24.739], [9.283, 4.441, 14.989], [8.775, 4.218, 24.375], [6.112, 2.469, 23.276], [7.61, 4.403, 20.594], [9.922, 5.969, 24.797], [7.688, 7.744, 20.697], [6.278, 7.744, 19.135], [4.995, 4.218, 22.983], [2.271, 0.717, 22.784], [0.835, 0.72, 19.148], [0.86, 5.97, 23.271], [2.229, 9.473, 24.744], [3.523, 4.217, 24.372], [7.48, 2.472, 24.753], [7.523, 4.215, 22.79], [4.59, 2.181, 17.304], [2.472, 4.243, 20.626], [10.109, 6.085, 19.47], [7.523, 0.724, 22.791], [1.208, 2.433, 21.143], [7.522, 7.719, 22.79], [4.67, 9.468, 24.795], [3.523, 0.717, 24.369], [7.161, 1.572, 14.178], [6.109, 5.968, 23.273], [1.378, 3.526, 18.972], [3.524, 7.717, 24.373], [7.48, 9.472, 24.744], [6.324, 9.405, 21.131], [2.273, 4.221, 22.785], [3.398, 4.896, 18.795], [8.774, 7.718, 24.374], [9.923, 2.468, 24.795], [10.244, 0.718, 22.979], [8.928, 7.726, 18.989], [6.99, 4.005, 16.497], [4.67, 2.466, 24.798], [3.614, 0.453, 18.939], [1.087, 9.513, 21.066], [2.394, 0.668, 20.623], [7.48, 5.97, 24.746], [3.567, 9.468, 21.015], [9.672, 3.987, 20.106], [2.272, 7.719, 22.789], [0.86, 9.469, 23.27], [8.776, 0.718, 24.374], [10.192, 9.105, 17.048], [6.424, 4.923, 13.998], [0.544, 0.301, 12.45], [5.242, 9.497, 17.438], [1.417, 4.953, 15.152], [9.558, 2.568, 17.78], [7.924, 3.304, 13.47], [6.119, 5.346, 15.677], [0.571, 8.417, 15.681], [7.504, 8.784, 17.373], [5.948, 4.254, 19.268], [10.427, 5.509, 12.913], [3.651, 5.973, 21.07], [2.048, 7.647, 16.241], [3.683, 2.523, 20.65], [4.253, 0.452, 16.798], [5.158, 0.361, 15.243], [9.292, 1.656, 20.541], [8.22, 5.205, 18.666], [4.416, 5.451, 16.158], [0.929, 7.722, 19.244], [10.469, 2.44, 19.387], [8.389, 10.25, 18.762], [2.308, 5.535, 16.937], [4.357, 8.005, 12.682], [8.935, 9.361, 21.04]]}, "structure_after_r2SCAN": {"cell_angstrom": [10.5, 10.5, 30.0], "elements": "Si O O O O O O O O O Si O Si O O Si Si Si O O O O Si O O O O O Si O O Si O O O Si Si O O O O O O O O Si O Si O O Si Si Si O Si Si Si Si O O Si O O Si O O O Si O O Si O O O Hf Hf Hf O O Hf Hf O O O O Hf O O O Hf O O Hf O O O Hf O O Hf Hf Hf O Hf O O O O Hf O Hf O O O Hf Hf O O O O Hf O Hf O Hf O O O O Hf O O O O O O O Hf O O O O Hf Hf O O Tm O O O Tm Mo Mo Tm O O O O O Mo O O O O O Mo O Tm O O", "tags": "10111111100010110000100100100100111111000100100010111111100011001100011121121111111122221112121212122121122122222111212221212212122211211121122211111111111111111111111111", "positions_angstrom": [[4.118, 4.198, 11.611], [1.604, 3.578, 8.612], [8.903, 1.635, 9.659], [0.22, 3.086, 10.741], [3.81, 5.425, 12.655], [8.488, 9.559, 9.754], [4.338, 0.166, 12.724], [5.258, 4.744, 10.567], [5.331, 9.421, 10.658], [5.848, 6.997, 8.975], [1.526, 3.075, 7.079], [8.261, 9.441, 5.348], [9.247, 2.486, 10.978], [1.726, 1.472, 7.014], [9.822, 7.701, 11.626], [0.444, 6.48, 11.7], [8.939, 3.014, 5.994], [4.393, 4.19, 7.021], [9.164, 0.213, 7.471], [5.529, 4.785, 5.962], [3.803, 1.042, 10.342], [5.599, 0.946, 6.176], [9.341, 0.075, 5.853], [0.623, 9.364, 14.3], [7.541, 5.536, 7.532], [2.897, 3.779, 6.415], [2.153, 1.483, 12.5], [0.413, 10.182, 5.591], [8.28, 0.438, 8.791], [1.826, 7.189, 12.232], [4.138, 5.215, 8.254], [7.196, 8.347, 5.98], [0.759, 5.586, 10.38], [6.537, 9.398, 13.115], [10.115, 6.715, 15.019], [6.803, -0.224, 14.48], [1.299, 9.286, 9.426], [4.521, 2.774, 12.267], [1.435, 9.415, 7.831], [3.192, 10.084, 5.943], [8.231, 4.339, 5.291], [9.421, 1.604, 12.375], [5.116, 2.912, 7.717], [6.744, 0.899, 8.506], [8.4, 6.909, 9.699], [7.1, 5.345, 5.972], [7.702, 2.66, 7.018], [7.386, 6.855, 8.476], [2.83, 9.121, 9.957], [7.171, 6.848, 5.292], [1.307, 4.062, 10.117], [4.773, 5.922, 9.538], [3.64, 1.408, 11.943], [8.115, 3.523, 11.42], [4.138, 10.061, 9.737], [9.321, 8.185, 10.103], [5.16, 9.354, 12.275], [1.708, 10.411, 6.575], [7.702, 8.119, 7.509], [9.097, 1.572, 5.202], [3.407, 6.867, 11.995], [0.12, 4.874, 17.461], [4.488, 10.1, 8.172], [6.295, 1.896, 7.315], [0.256, 8.033, 9.369], [0.632, 10.318, 10.451], [5.653, 8.899, 5.998], [4.717, 10.113, 6.563], [10.487, 3.394, 6.505], [2.727, 3.908, 10.851], [0.074, 5.188, 14.425], [3.669, 6.728, 10.4], [4.584, 5.342, 24.669], [1.033, 5.251, 20.871], [9.0, 3.796, 16.917], [6.023, 8.845, 23.142], [7.598, -0.084, 20.501], [7.637, 9.392, 15.514], [2.682, -0.249, 16.176], [4.857, 8.801, 19.375], [2.328, 7.104, 20.55], [6.036, 0.079, 19.214], [6.576, 1.906, 20.875], [6.253, 5.395, 20.963], [2.143, 5.344, 24.618], [0.773, 1.844, 23.137], [9.835, 8.844, 24.669], [4.908, 0.095, 22.851], [7.15, 6.349, 16.134], [5.062, 1.803, 19.25], [8.743, 5.513, 20.939], [10.157, 7.094, 22.854], [4.852, 5.455, 19.372], [4.909, 7.093, 22.856], [3.629, 7.102, 18.948], [10.159, 3.595, 22.853], [10.117, 8.807, 19.304], [2.143, 1.844, 24.61], [9.36, 4.148, 14.855], [8.689, 3.593, 24.246], [6.026, 1.844, 23.147], [7.546, 3.795, 20.466], [9.835, 5.344, 24.669], [7.603, 7.136, 20.562], [6.201, 7.148, 18.985], [4.908, 3.593, 22.855], [2.184, 0.092, 22.655], [0.769, 0.123, 19.039], [0.774, 5.345, 23.143], [2.143, 8.848, 24.616], [3.436, 3.592, 24.243], [7.394, 1.847, 24.625], [7.436, 3.59, 22.662], [4.625, 1.681, 17.245], [2.396, 3.645, 20.503], [10.04, 5.477, 19.357], [7.436, 0.099, 22.662], [1.121, 1.806, 21.033], [7.435, 7.094, 22.661], [4.584, 8.843, 24.666], [3.437, 0.092, 24.241], [7.293, 1.261, 14.22], [6.023, 5.343, 23.145], [1.291, 2.906, 18.886], [3.438, 7.092, 24.244], [7.393, 8.847, 24.616], [6.231, 8.782, 20.997], [2.186, 3.596, 22.657], [3.257, 4.344, 18.686], [8.688, 7.093, 24.245], [9.837, 1.842, 24.666], [10.157, 0.093, 22.851], [8.873, 7.135, 18.865], [7.015, 3.554, 16.274], [4.584, 1.841, 24.669], [3.57, -0.085, 18.824], [1.012, 8.893, 20.943], [2.314, 0.083, 20.496], [7.394, 5.345, 24.618], [3.484, 8.851, 20.854], [9.606, 3.388, 20.028], [2.186, 7.094, 22.66], [0.773, 8.844, 23.141], [8.689, 0.093, 24.246], [10.177, 8.744, 17.033], [6.31, 4.701, 13.928], [0.538, 0.255, 12.456], [5.201, 8.955, 17.289], [1.471, 4.797, 15.064], [9.492, 2.03, 17.658], [7.894, 3.056, 13.411], [6.148, 4.99, 15.641], [0.533, 8.184, 15.595], [7.475, 8.303, 17.249], [5.878, 3.651, 19.139], [10.478, 5.401, 12.836], [3.6, 5.384, 20.936], [2.037, 7.437, 16.092], [3.598, 1.935, 20.562], [4.28, -0.015, 16.68], [5.263, -0.027, 15.177], [9.21, 1.062, 20.445], [8.203, 4.575, 18.529], [4.507, 5.2, 16.327], [0.891, 7.101, 19.099], [10.384, 1.841, 19.27], [8.343, 9.686, 18.686], [2.303, 5.352, 16.899], [4.311, 8.02, 12.668], [8.856, 8.739, 20.937]]}, "notes_on_the_results": {"known_limit": "Where our DFT code holds a lanthanide's 4f shell in the core, it uses pslibrary's PAW files with an added f projector. That projector was set by agreement with VASP, so a repeat in VASP isn't wholly independent. "}, "run_times": ["melt and quench of 2 cells with the learned potential PET-MAD, 64 runs (170 atoms): 2,460 to 6,256 s each on 4 vCPUs (AMD EPYC, Intel Xeon).", "r²SCAN relaxation in our DFT code, 127 runs (170 atoms): 142 to 1,276 s each on 16 vCPUs (AMD EPYC, Intel Xeon).", "HSE06 single point in our DFT code, 4 runs (170 atoms): 620 to 1,234 s each on 16 vCPUs (AMD EPYC, Intel Xeon)."]}